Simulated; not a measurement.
{"formula": "C8H12N2O6", "space_group": "P2_1", "property": "electric field gradients and quadrupole couplings", "method": {"name": "r²SCAN+rVV10", "program": "dft", "known_error": "In our tests on 74 crystals, 83 quadrupole couplings of various elements lay typically 10% from the measured ones, and within 25% four times in five, though small ones can be far off."}, "notes": ["The gradients are for atoms at rest. Vzz is the tensor's principal value of largest size. A coupling is the size of eQVzz/h, for the isotope's tabulated quadrupole moment Q (Stone, IAEA, INDC(NDS)-0833, 2021). A site's number counts its element's sites in the structure's order.", "Our tests had no ²H, and no ¹⁴N in a molecule. Where water or a CH₃, NH₃ or NH₄ group turns, a measured coupling is an average, and can be far smaller.", "The remaining notes are on the crystal's structure and ground state.", "The gap in r²SCAN+rVV10 is typically 20 to 30% too narrow, by our tests."], "caution": "Some of these results are doubtful; see the notes after them.", "structure": {"cell": {"a": 7.595, "b": 7.097, "c": 9.305, "beta": 105.01}, "sites": [["C", "2a", -0.0003, 0, 0.2736], ["C", "2a", 0.0923, 0.1837, 0.2471], ["C", "2a", 0.1724, 0.5441, 0.6744], ["C", "2a", 0.2523, 0.0464, 0.6868], ["C", "2a", 0.2636, 0.6139, 0.2525], ["C", "2a", 0.2704, 0.1469, 0.2053], ["C", "2a", 0.429, 0.5689, 0.3435], ["C", "2a", 0.4655, 0.6239, 0.1196], ["H", "2a", 0.0418, 0.3273, 0.0623], ["H", "2a", 0.1762, 0.3788, 0.8851], ["H", "2a", 0.0943, 0.9227, 0.3632], ["H", "2a", 0.1243, 0.264, 0.3517], ["H", "2a", 0.1324, 0.6257, 0.2748], ["H", "2a", 0.1912, 0.1619, 0.6137], ["H", "2a", 0.1919, 0.6836, 0.0196], ["H", "2a", 0.1928, 0.039, 0.781], ["H", "2a", 0.228, 0.914, 0.6255], ["H", "2a", 0.483, 0.536, 0.7283], ["H", "2a", 0.4704, 0.5366, 0.4604], ["H", "2a", 0.4726, 0.1412, 0.9719], ["O", "2a", 0.0268, 0.7882, 0.8672], ["O", "2a", 0.0438, 0.3903, 0.8577], ["O", "2a", 0.1549, 0.6146, 0.5502], ["O", "2a", 0.2908, 0.2054, 0.0867], ["O", "2a", 0.3217, 0.5012, 0.7696], ["O", "2a", 0.3913, 0.054, 0.304], ["N", "2a", 0.2902, 0.6476, 0.1145], ["N", "2a", 0.4477, 0.0763, 0.7418]], "relaxed_in": "r²SCAN+rVV10", "starting_structure": "a measured one from the Crystallography Open Database"}, "values": {"sites": {"C1": {"Vzz_1e21_V_per_m2": 3.4, "asymmetry": 0.36}, "C2": {"Vzz_1e21_V_per_m2": 3.38, "asymmetry": 0.26}, "C3": {"Vzz_1e21_V_per_m2": 3.7, "asymmetry": 0.38}, "C4": {"Vzz_1e21_V_per_m2": 4.1, "asymmetry": 0.09}, "C5": {"Vzz_1e21_V_per_m2": -2.74, "asymmetry": 0.26}, "C6": {"Vzz_1e21_V_per_m2": 3.89, "asymmetry": 0.62}, "C7": {"Vzz_1e21_V_per_m2": -2.7, "asymmetry": 0.41}, "C8": {"Vzz_1e21_V_per_m2": -2.37, "asymmetry": 0.07}, "H1": {"Vzz_1e21_V_per_m2": 3.62, "asymmetry": 0.13, "isotope": "2H", "quadrupole_coupling_size_MHz": 0.25, "highest_NQR_line_MHz": 0.196}, "H2": {"Vzz_1e21_V_per_m2": 3.74, "asymmetry": 0.13, "isotope": "2H", "quadrupole_coupling_size_MHz": 0.259, "highest_NQR_line_MHz": 0.202}, "H3": {"Vzz_1e21_V_per_m2": 2.58, "asymmetry": 0.07, "isotope": "2H", "quadrupole_coupling_size_MHz": 0.179, "highest_NQR_line_MHz": 0.137}, "H4": {"Vzz_1e21_V_per_m2": 2.56, "asymmetry": 0.07, "isotope": "2H", "quadrupole_coupling_size_MHz": 0.177, "highest_NQR_line_MHz": 0.136}, "H5": {"Vzz_1e21_V_per_m2": 3.0, "asymmetry": 0.05, "isotope": "2H", "quadrupole_coupling_size_MHz": 0.207, "highest_NQR_line_MHz": 0.158}, "H6": {"Vzz_1e21_V_per_m2": 2.77, "asymmetry": 0.06, "isotope": "2H", "quadrupole_coupling_size_MHz": 0.191, "highest_NQR_line_MHz": 0.146}, "H7": {"Vzz_1e21_V_per_m2": 2.71, "asymmetry": 0.15, "isotope": "2H", "quadrupole_coupling_size_MHz": 0.188, "highest_NQR_line_MHz": 0.148}, "H8": {"Vzz_1e21_V_per_m2": 2.72, "asymmetry": 0.11, "isotope": "2H", "quadrupole_coupling_size_MHz": 0.188, "highest_NQR_line_MHz": 0.146}, "H9": {"Vzz_1e21_V_per_m2": 2.62, "asymmetry": 0.07, "isotope": "2H", "quadrupole_coupling_size_MHz": 0.181, "highest_NQR_line_MHz": 0.139}, "H10": {"Vzz_1e21_V_per_m2": 0.98, "asymmetry": 0.23, "isotope": "2H", "quadrupole_coupling_size_MHz": 0.067, "highest_NQR_line_MHz": 0.055}, "H11": {"Vzz_1e21_V_per_m2": 2.88, "asymmetry": 0.09, "isotope": "2H", "quadrupole_coupling_size_MHz": 0.199, "highest_NQR_line_MHz": 0.154}, "H12": {"Vzz_1e21_V_per_m2": 2.57, "asymmetry": 0.11, "isotope": "2H", "quadrupole_coupling_size_MHz": 0.177, "highest_NQR_line_MHz": 0.138}, "O1": {"Vzz_1e21_V_per_m2": 15.9, "asymmetry": 1.0, "isotope": "17O", "quadrupole_coupling_size_MHz": 9.82, "highest_NQR_line_MHz": 2.6}, "O2": {"Vzz_1e21_V_per_m2": -16.3, "asymmetry": 0.93, "isotope": "17O", "quadrupole_coupling_size_MHz": 10.1, "highest_NQR_line_MHz": 2.71}, "O3": {"Vzz_1e21_V_per_m2": -13.7, "asymmetry": 0.27, "isotope": "17O", "quadrupole_coupling_size_MHz": 8.51, "highest_NQR_line_MHz": 2.52}, "O4": {"Vzz_1e21_V_per_m2": -13.7, "asymmetry": 0.19, "isotope": "17O", "quadrupole_coupling_size_MHz": 8.48, "highest_NQR_line_MHz": 2.53}, "O5": {"Vzz_1e21_V_per_m2": 9.84, "asymmetry": 0.91, "isotope": "17O", "quadrupole_coupling_size_MHz": 6.09, "highest_NQR_line_MHz": 1.64}, "O6": {"Vzz_1e21_V_per_m2": 11.7, "asymmetry": 0.1, "isotope": "17O", "quadrupole_coupling_size_MHz": 7.26, "highest_NQR_line_MHz": 2.17}, "N1": {"Vzz_1e21_V_per_m2": -3.26, "asymmetry": 0.81, "Vzz_axis": "at 89° to the line to its nearest atom, an H", "isotope": "14N", "quadrupole_coupling_size_MHz": 1.61, "highest_NQR_line_MHz": 1.54}, "N2": {"Vzz_1e21_V_per_m2": -3.96, "asymmetry": 0.02, "Vzz_axis": "at 88° to its shortest bond (to C)", "isotope": "14N", "quadrupole_coupling_size_MHz": 1.96, "highest_NQR_line_MHz": 1.48}}}, "ground_state": {"method": "r²SCAN+rVV10", "program": "dft", "energy_above_hull_meV_per_atom": 194, "magnetic_order": "none"}, "notes_on_the_results": {"notes": ["By Löwdin's projections, N1's p orbital along the axis of Vzz holds 1.45 electrons, and the two across it 1.25 each on average; N2's p orbital along the axis of Vzz holds 1.42 electrons, and the two across it 1.20 each on average. These counts move charge from anions to cations, so they compare only between sites with like neighbours, and to about 0.03 electron. In our tests such counts followed large changes of a gradient, but not always those of about 10%.", "Where the asymmetry is near 1, Vzz's sign and axis say little.", "The remaining notes are on the crystal's structure and ground state.", "Its volume ends 8% smaller and its cell's b ends 6% shorter than in the measured structure from which it began. The calculation leaves out thermal and zero-point expansion."]}, "run_times": {"this_property": ["r²SCAN+rVV10 single point with electric field gradients (56 atoms, 80 k-points): 22 s on 16 vCPUs (AMD EPYC).", "r²SCAN+rVV10 single point (56 atoms, 80 k-points): 38 s on 16 vCPUs (AMD EPYC).", "Together these used 16 vCPU-minutes."]}}